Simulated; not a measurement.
{"formula": "NiPd2Pt2", "space_group": "R-3m", "property": "optical response and colour of a metal", "method": {"name": "r²SCAN", "program": "dft", "known_error": "In our tests on 21 metals, its reflectance near 633 nm missed the measured one by 4 percentage points in the median, but by 19 to 28 in copper, TiN and AuAl₂, and in an earlier test by 38 in VN."}, "notes": ["The spectrum is that of independent particles, without local fields or spin–orbit coupling. The free electrons' damping isn't calculated, but taken as 0.1 eV. The transitions between bands are smeared by 0.1 eV, and their lifetimes, which would smooth peaks and dips, are left out.", "A reflectance is a flat surface's at normal incidence, and the colour is that of its mirror reflection in daylight. They and ε are means over polarisations. The film is free-standing and has that mean ε, and the sunlight is AM1.5G. The sphere is far smaller than the wavelength, and a value for a range is a mean over photon energy.", "These are the figures of the magnetic order that is given, and can change much with that order. The plasma energy and colour can be far off if the moments are false.", "The lowest plasmon is taken as the first energy at which ε₁ rises through zero with an ε₂ under 2, or under 5 if that zero is sharp.", "The remaining notes are on the crystal's structure and ground state.", "r²SCAN can give a metal moments that are too large, or that the real one lacks, and can choose the wrong order."], "caution": "The crystal's structure or ground state is in some doubt; see the notes after the results.", "values": {"unscreened_plasma_energy_of_free_electrons_eV": 6.59, "least_unscreened_plasma_energy_over_polarisations_eV": 4.08, "polarisation_of_plasmon_and_onset": "across c", "lowest_plasmon_eV": null, "interband_onset_eV": null, "reflectance_percent": {"450 nm": 66, "550 nm": 69, "633 nm": 72, "650 nm": 73}, "permittivity_at_633_nm": {"ε1": -16, "ε2": 21}, "interband_ε2": {"0.5 eV": 95, "0.75 eV": 75, "1 eV": 52, "1.25 eV": 38, "1.5 eV": 29, "2 eV": 20, "3 eV": 11, "5 eV": 5.0}, "plasmonic_quality_−ε1/ε2_at_633_nm": 0.78, "colour_CIELAB": {"L*": 86, "a*": 2, "b*": 2, "C*": 3}, "sunlight_absorbed_by_an_opaque_piece_percent": 26, "daylight_through_a_10_nm_film_percent": 21, "width_of_hyperbolic_range_eV": 0.0, "absorption_of_a_small_sphere_in_water_um2_per_um3": {"400 to 700 nm": 14, "700 to 1350 nm": 2.7}, "mean_interband_ε2_from_800_to_2500_nm": 56}, "structure": {"cell": {"a": 2.739, "c": 33.359}, "sites": [["Ni", "3a", 0, 0, 0], ["Pd", "6c", 0, 0, 0.1324], ["Pt", "6c", 0, 0, 0.395]], "relaxed_in": "r²SCAN", "starting_structure": "a calculated one from the Alexandria database"}, "ground_state": {"method": "r²SCAN", "program": "dft", "energy_above_hull_meV_per_atom": 10, "magnetic_order": "ferromagnetic"}, "notes_on_the_results": {"notes": ["The free electrons' plasma energy is 6.59 eV (7.5 across c and 4.1 along c). The plasmon is given for light polarised across c, where the crystal conducts best. That polarisation's ε₁ first rises through zero at 7.57 eV, but with an ε₂ of 3.2 that is too damped to count as a plasmon. With such a loss a zero counts only if its width is under a fifth of its energy, and this one's width is 6.71 eV. That polarisation has no plasmon up to 24 eV.", "For light polarised across c, the ε₂ of the transitions between bands is already over 1 at 0.3 eV, the lowest energy that is looked at, so no onset is given.", "At 633 nm, depending on the polarisation, it reflects 74% across c and 69% along c, a contrast of 4 points by the unrounded values.", "The absorption of a small sphere of it in water has no strong, clear peak between 0.5 and 5 eV, but rises to 102 μm² per μm³ by 5 eV. The sphere's plasmon needs ε₁ near −3.5 and a small ε₂.", "From 7.27 eV to 7.57 eV, ε₁ is negative for one polarisation and positive for another, and that is the widest of several such stretches. But to count as hyperbolic it has to be larger in size than ε₂ in both, and no such range is 0.05 eV wide. Within that stretch it comes nearest at 7.39 eV, where ε is −0.16 + 3.3i across c and 0.15 + 2.8i along c.", "The remaining notes are on the crystal's structure and ground state.", "Another structure of this formula, one built by analogy with a form of CoPd₂Pt₂, in space group I4/mmm, lies 10 meV per atom below the crystal."]}, "run_times": {"this_property": ["r²SCAN single point with independent-particle optics (5 atoms, 1,600 k-points, 98 bands, k·p interpolation between the k-points, spin-polarised): 3.1 min on 4 vCPUs (Intel Xeon)."]}}